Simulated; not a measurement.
{"formula": "Na3IrH6", "space_group": "Pnma", "property": "band gap under pressure", "method": {"name": "r²SCAN, from cells of slightly less and more volume with the shape and atoms relaxed, at 0 K", "program": "dft", "known_error": "In our tests of r²SCAN on nine mostly stiff crystals without moments, the gap's dE/d ln V was on average 1.0 eV from the measured one and its dE/dP 7 meV per GPa, though a soft crystal's error per GPa can be many times that."}, "notes": ["The slopes leave out spin–orbit coupling, which can change them.", "The remaining notes are on the crystal's structure and ground state.", "The gap in r²SCAN is typically 20 to 30% too narrow, by our tests.", "With spin–orbit coupling a gap in r²SCAN is usually too narrow, so it needn't be nearer the real one than the gap without."], "values": {"gap_slope_with_pressure_meV_per_GPa": 45.6, "gap_slope_with_log_volume_eV": -1.44, "least_direct_gap_slope_with_log_volume_eV": -1.43, "hydrostatic_bulk_modulus_GPa": 31.5}, "structure": {"cell": {"a": 9.28, "b": 5.207, "c": 9.539}, "sites": [["Na", "4c", 0.0447, 0.25, 0.1279], ["Na", "4c", 0.2209, 0.25, 0.7489], ["Na", "4c", 0.3965, 0.25, 0.033], ["Ir", "4c", 0.2212, 0.25, 0.4004], ["H", "4c", 0.1245, 0.25, 0.5463], ["H", "4c", 0.3131, 0.25, 0.2504], ["H", "8d", 0.1084, 0.0293, 0.3373], ["H", "8d", 0.1693, 0.5219, 0.965]], "relaxed_in": "r²SCAN", "starting_structure": "a calculated one from the Materials Project"}, "ground_state": {"method": "r²SCAN", "program": "dft", "energy_above_hull_meV_per_atom": 0, "band_gap_eV": 3.68, "band_gap_with_spin_orbit_eV": 3.34, "magnetic_order": "none"}, "notes_on_the_results": {"notes": ["With 2% less and more volume (steps of 0.02 in ln V), and the shape and atoms relaxed, the pressure changes by +0.66 and −0.60 GPa, which is a bulk modulus of 31.5 GPa. Each 1% of volume changes a by 0.38%, b by 0.35% and c by 0.27%.", "The r²SCAN gap changes by +29 meV when squeezed and by −29 meV when stretched, so dE/d ln V is −1.44 eV and dE/dP is 45.6 meV per GPa.", "The gap stays direct, so the least direct gap has nearly the same slope."]}, "run_times": {"this_property": ["r²SCAN relaxation in a fixed cell, 6 runs (40 atoms, 90 k-points): from 13 s (2 steps) to 21 s (4 steps) on 16 vCPUs (AMD EPYC), summing to 1.8 min.", "r²SCAN single point with band energies, 3 runs (40 atoms, 24 k-points): from 10 s (bands at 54 k-points) to 12 s (bands at 66 k-points) on 16 vCPUs (AMD EPYC), summing to 33 s.", "Together these used 37 vCPU-minutes."]}}